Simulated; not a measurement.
{"formula": "Li2CuBr4", "space_group": "C2/m", "property": "a calculation that gave no result", "of": {"calculation": "magnetocrystalline anisotropy", "settings": {"functional": "r2SCAN", "self-consistent": false}}, "method": {"name": "magnetocrystalline anisotropy, for the crystal as relaxed in r²SCAN+U (U = 3 eV on Cu)", "program": "dft"}, "notes": ["The remaining notes are on the crystal's structure and ground state.", "In our tests on five chlorides and bromides, the gap in r²SCAN with a U was up to 1.5 eV too narrow.", "r²SCAN+U can choose the wrong magnetic order, or give one to a crystal that really has none."], "structure": {"cell": {"a": 7.833, "b": 10.559, "c": 3.923, "beta": 93.71}, "sites": [["Li", "4e", 0.25, 0.25, 0], ["Cu", "2c", 0, 0, 0.5], ["Br", "4h", 0, 0.235, 0.5], ["Br", "4i", 0.2402, 0, 0.9328]], "relaxed_in": "r²SCAN+U (U = 3 eV on Cu)", "starting_structure": "a calculated one, made by putting other elements into a structure from the Materials Project or the Crystallography Open Database and relaxing it with the learned potential PET-OMat"}, "ground_state": {"method": "r²SCAN+U", "program": "dft", "energy_above_hull_meV_per_atom": 21, "magnetic_order": "antiferromagnetic"}, "notes_on_the_results": {"notes": ["The anisotropy is not settled, since second variation couldn't be solved, and self-consistent runs alone aren't made for an order of so low a symmetry. The finest k-mesh has 48 points, with a smearing of 0.05 eV."]}, "run_times": {"this_calculation": ["r²SCAN single point with force-theorem magnetic anisotropy, stopped by an error (14 atoms, 30 k-points, spin-polarised): 15 s on 16 vCPUs (AMD EPYC).", "r²SCAN single point, 2 runs (14 atoms, spin-polarised): 13 s (30 k-points) and 40 s (48 k-points) on 4 vCPUs.", "pymatgen, Ewald sums of magnetic dipoles: 1 s on 4 vCPUs (Intel Xeon).", "Together these used 7.6 vCPU-minutes."]}}